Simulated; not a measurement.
{"film": "amorphous InGaZnO₄", "defect": "one H in an oxygen vacancy", "method": "Plane-wave PAW DFT in VASP 6.6.1, with the potentials In_d, Ga_d_GW, Zn, O and H, at 450 eV, in a periodic amorphous cell of about 72 metal atoms, made self-consistent at the one k-point (¼, ¼, ¼). Each run begins with a rough one in PBEsol, which in a charged cell gives a BRMIX warning, as it starts from neutral atoms. Every run is a single point at a structure that r²SCAN relaxed in our DFT code, in a cell that a learned potential had quenched. A defect's structure is a minimum from a search about one site. It needn't be the lowest there, nor its charge the stable one. The cell has one defect for about 100 O, and a uniform background cancels any charge. Its O are matched to the perfect film's by the least movement, which also names any vacant site, and a distance from the defect is from the nearest of that site and its H. r²SCAN and LAK are meta-GGAs, and HSE06 is a screened hybrid. A shift is a core electron's binding energy, as XPS sees it, less its element's mean in the perfect cell. An initial-state shift has no hole, and is that of the depth of r²SCAN's 1s level, for the metals too. A shift with the hole comes from the cost in total energy of taking an electron from one atom's O 1s, In 3d, Ga 2p or Zn 2p shell and out of the cell, while the valence electrons relax, without spin, and the atoms and the other core electrons are held. That cost less the 1s level's depth is set against its mean over eight O, or two atoms of that metal, drawn at random from the perfect cell, and the difference is added to the initial-state shift. A defect's cell is aligned with the perfect one on the levels of the half of the atoms that lie furthest from the defect. The atoms described are any hydroxyl's O, the nearest metal to any H on metal and, where electrons are trapped, the nearby metal or pair of metals whose spheres gain most s electrons in r²SCAN. Beside an H, those must also match the metals that hold the electrons in our DFT code. If that leaves no O or no metal, the most changed one is added, which is that within 4 Å whose 1s level the defect moves most, up or down. In, Ga and Zn count as bonded to O within 2.65, 2.35 and 2.5 Å, and to H within 2.45, 2.2 and 2.25, and H to O within 1.3.", "film's_making": "The film is modelled by 8 cubic, periodic and stoichiometric cells of 168 atoms, with no surface and no hydrogen of their own. A learned potential cooled each from a melt, at 10 K/ps from 1,900 to 700 K, at no pressure. r²SCAN relaxed the cells to zero pressure, though a cube keeps a shear stress of about 1 GPa, and aged them: it put a vacancy (neutral, and +2) or a proton at each O, or a hydride beside each metal atom, relaxed, undid that and relaxed again, and kept any form that was over 0.04 eV lower with no O–O or metal–metal bond. A wider search can still find lower ones. A sputtered or ALD film isn't made so, and its structure may differ.", "known_errors": "An initial-state shift can have the wrong sign beside a defect: in our first 450 or so defects, r²SCAN's hole added 0.4 to 1.0 eV at a hydroxyl, and took 0.3 to 1.0 eV from a metal with trapped electrons, 0.2 ± 0.1 from a hydride's metal and 0.1 ± 0.2 from an O beside a vacancy. Beside a charged defect that was alone, with no free carriers, the shifts would be roughly 0.2 eV higher for each positive charge and lower for each negative one, which can be 100% of them, and that isn't added. The few drawn atoms leave the zero of the shifts with a hole unsure by about 0.04 eV, or 8% of a shift of 0.5 eV. In five defects' cells, a cutoff of 600 eV or four k-points moved r²SCAN's shifts by at most 0.01 eV, or 2% of their mean size. Between gases, such shifts were within about 5% of those of PySCF with all electrons, though each metal had only two or three gases. No larger cell was tried, and no second code has repeated a film.", "lab_check": "Against hydroxyls' measured O 1s shifts in eight crystalline hydroxides and oxyhydroxides, r²SCAN's were 14% (0.16 eV) off on average, mostly too small, which passes our bar of 25%. LAK's and HSE06's were 12% off. In amorphous InGaZnO₄, ZnGa₂O₄ and ZnAl₂O₄, seven separations of O 1s from a metal's line, less the same in that metal's own oxide, were 92% (0.23 eV) off in r²SCAN, which misses that bar, though the sources themselves scatter by 0.1 to 0.3 eV. The shifts of metal–metal bonds in GaSe and InSe had the right sign and were 33% too small, but are too few for a test. No shift at a vacancy or a hydride was checked.", "series": "XPS shifts: single H atoms in oxygen vacancies in amorphous InGaZnO₄", "cell": {"name": "cell 4, site 92", "atoms_with_no_defect": "In24 Ga24 Zn24 O96", "side_Å": 12.96, "film's_density_g/cm³": 5.84}, "charge": "+1", "hydrogen_is": "H on metal", "metals_about_the_vacant_site_in_the_perfect_film": "In3Zn", "atoms_within_4_Å_of_the_defect_or_described_below,_by_their_numbers_in_this_cell,_xyz_in_Å": "the vacant site: -0.08 -0.45 -0.20; H 167: 0.00 0.00 0.00; Zn 64: -1.46 0.11 0.78; In 16: 1.95 -0.05 -0.44; O 144: 1.55 -2.15 -0.47; In 23: -1.38 -1.02 -2.11; In 10: 0.14 -2.61 0.98; O 166: -2.66 0.17 -0.81; O 146: -1.60 -2.72 -0.55; O 152: -1.61 -1.65 1.82; O 87: 2.03 1.97 -0.81; O 114: -2.19 1.16 2.15; O 130: 2.22 -0.04 -2.59; O 153: -0.04 -2.40 -2.97; O 125: 1.27 -1.86 2.60; O 104: -0.92 0.45 -3.41; O 148: 3.37 0.10 1.17; Ga 35: 1.23 -3.25 -1.98; Zn 48: -0.88 2.64 2.53; Ga 40: -2.98 -2.68 0.98; O 96: -0.22 3.76 1.11", "atoms": [{"line": "O 1s of atom 146", "is": "the most changed O within 4 Å", "neighbours_(and_how_many_O_each_metal_has)": "Ga at 1.90 Å (4 O), Ga at 2.06 Å (5 O), In at 2.32 Å (5 O), In at 2.32 Å (5 O)", "from_the_defect_Å": 2.76, "in_the_perfect_film": "Ga at 1.87 Å (4 O), Ga at 2.02 Å (5 O), In at 2.27 Å (6 O), In at 2.45 Å (6 O)", "moved_from_there_Å": 0.17, "initial-state_shift_in_r²SCAN_eV": 0.57, "of_which_the_change_from_the_perfect_film_eV": 0.43, "shift_with_the_hole_eV": {"r²SCAN": 0.42, "LAK": 0.46, "HSE06": 0.44}}, {"line": "Zn 2p of atom 64", "is": "the nearest metal to an H on metal", "neighbours": "O at 1.88, 1.99 and 2.05 Å; H at 1.66 Å; nearest metal In at 3.01 Å", "from_the_defect_Å": 1.66, "in_the_perfect_film": "O at 1.85, 1.91, 1.99 and 2.11 Å; nearest metal In at 2.97 Å", "moved_from_there_Å": 0.13, "initial-state_shift_in_r²SCAN_eV": 0.78, "of_which_the_change_from_the_perfect_film_eV": 0.74, "shift_with_the_hole_eV": {"r²SCAN": 0.37, "LAK": 0.33, "HSE06": 0.38}}], "other_atoms_within_4_Å": {"columns": "the atom (and its neighbours), its distance from the defect in Å, its initial-state shift in r²SCAN, and the change in that from the perfect film, in eV", "rows": ["In 16 (4 O and 1 H, was 5 O) 2.00 0.74 0.48", "O 144 (In2Ga, was In2GaZn) 2.38 0.64 0.35", "In 23 (5 O, was 6 O) 2.38 0.48 0.50", "In 10 (5 O, was 6 O) 2.47 0.27 0.39", "O 166 (In2Zn2) 2.72 0.72 0.36", "O 152 (In2GaZn) 2.80 0.08 0.40", "O 87 (In3) 2.94 -0.56 0.15", "O 114 (InZn3) 3.28 -0.08 0.03", "O 130 (In3Ga) 3.35 0.30 0.05", "O 153 (In2Ga) 3.40 0.01 0.17", "O 125 (In3) 3.42 -0.32 0.10", "O 104 (In3) 3.44 -0.21 0.21", "O 148 (In2Zn2) 3.57 0.68 0.09", "Ga 35 (4 O) 3.57 0.05 0.15", "Zn 48 (4 O) 3.76 -0.38 -0.02", "Ga 40 (5 O) 3.84 0.27 0.24", "O 96 (InGaZn) 3.93 0.00 0.00"]}, "initial-state_shifts_in_r²SCAN_of_the_cell's_95_O": {"mean_change_from_the_perfect_film_of_the_12_within_4_Å_eV": 0.2, "greatest_eV": {"here": 1.16, "at_the_same_sites_in_the_perfect_film": 1.13}, "number_over_+0.8_eV": {"here": 1, "at_the_same_sites_in_the_perfect_film": 1}}, "rough_addition_to_the_shifts_beside_the_defect_if_it_were_alone,_with_no_background_or_free_carriers,_as_a_point_charge_in_the_film's_calculated_static_permittivity_eV": 0.2, "mean_seconds_for_one_hole_on_16_vCPUs,_with_the_last_two_starting_from_r²SCAN's_orbitals": {"the start in PBEsol": 171, "r²SCAN": 278, "LAK": 351, "HSE06": 1883}, "run_times": ["r²SCAN ground state, with core levels and field gradients, in VASP, 2 runs (168 atoms): 882 to 1,881 s each on 16 vCPUs (Intel Xeon).", "single points with a core hole in r²SCAN, then LAK, then HSE06, in VASP, 2 runs (168 atoms): 2,327 to 3,044 s each on 16 vCPUs (AMD EPYC, Intel Xeon).", "LAK ground state, with core levels and field gradients, in VASP (168 atoms): 640 s on 16 vCPUs (AMD EPYC).", "HSE06 ground state, with core levels and field gradients, in VASP (168 atoms): 4,267 s on 16 vCPUs (AMD EPYC)."]}